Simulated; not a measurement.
{"formula": "Mg2NiIn2", "space_group": "Ibam", "property": "plasma frequency and Fermi velocity", "method": {"name": "r²SCAN", "program": "The DFT code and BoltzTraP2 26.3.1", "known_error": "In our tests on 28 metals, its plasma frequencies missed the measured ones by 13% in the median and were mostly too high, most of all in the magnets Fe and FeSn, at 1.7 and 2.6 times the measured."}, "notes": ["BoltzTraP2 interpolated the bands from 3263 irreducible k-points. The sums over the Fermi surface are at 300 K, without spin–orbit coupling. The plasma frequency is Drude's, unscreened. All electrons are taken to have one mean free path λ, which isn't calculated. Correlations that make electrons heavier are left out."], "structure": {"cell": {"a": 6.282, "b": 12.008, "c": 5.379}, "sites": [["Mg", "8j", 0.1634, 0.1697, 0], ["Ni", "4a", 0, 0, 0.25], ["In", "8j", 0.1777, 0.4156, 0]], "relaxed_in": "r²SCAN", "starting_structure": "a calculated one from the Alexandria database"}, "values": {"plasma_frequency_eV": 5.62, "rms_fermi_velocity_1e5_m_per_s": 7.31, "resistivity_times_mean_free_path_1e-16_ohm_m2": 12.2, "lowest_plasma_frequency_eV": 4.77, "highest_plasma_frequency_eV": 6.46, "resistivity_times_mean_free_path_along_best_axis_1e-16_ohm_m2": 9.7, "resistivity_times_mean_free_path_along_worst_axis_1e-16_ohm_m2": 16.4}, "ground_state": {"method": "r²SCAN", "program": "dft", "energy_above_hull_meV_per_atom": 53, "magnetic_order": "none"}, "notes_on_the_results": {"notes": ["The plasma frequency is 6.46 eV along a, 5.52 along c and 4.77 along b, with a root mean square of 5.62. On their own k-mesh, these sums have 0.46 states per eV and atom at the Fermi level.", "The resistivity times λ is 9.70 × 10⁻¹⁶ Ω m² along a, 12.3 along c and 16.4 along b, with a harmonic mean of 12.2."]}, "run_times": {"this_property": ["r²SCAN single point with band energies, 10 runs (10 atoms, 240 k-points): from 7 s (bands at 77 k-points) to 39 s (bands at 1,631 k-points) on 16 vCPUs (AMD EPYC), summing to 3.3 min.", "BoltzTraP2, band interpolation and Boltzmann transport, 4 runs (10 atoms, 7 bands): from 7 s (77 irreducible k-points) to 11 s (485 irreducible k-points) on 4 vCPUs (AMD EPYC), summing to 36 s.", "BoltzTraP2, band interpolation and Boltzmann transport (10 atoms, 7 bands, 3,263 irreducible k-points): 39 s on 32 vCPUs (Intel Xeon).", "Together these used 75 vCPU-minutes."]}}